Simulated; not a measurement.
{"formula": "CuTaVS4", "space_group": "Imma", "property": "magnetic ground state among collinear orders", "method": {"name": "r²SCAN", "program": "dft", "known_error": "On metals of V to Ni other than oxides and halides in our tests, it told rightly whether a magnet has a net moment or is an antiferromagnet in 82 of 96, made strong magnets' net moments 14% too large on average, and gave moments to 13 of 22 that have no magnetic order. Its competing phases and elements may have used any of our builds. Put on one zero, their energies agreed within 0.13 meV per atom in nine of ten, but about one magnetic run in fifty ended in another state."}, "notes": ["The moments are spins alone, and a site's is that within a sphere whose radius is about 0.4 of its atom's shortest bond.", "The values with spin–orbit coupling rest on a further run, with no atom moved and the spins started along c. All the others leave it out.", "Plain r²SCAN's moments in the antiferromagnetic metals that we tested were about right where the measured ones are large, but 1 to 2 μB too high where those are about 2 μB or less. Plain r²SCAN also gives moments, small or large, to many metals that have no magnetic order.", "Without a U, r²SCAN can turn an insulating sulfide or selenide with moments into a metal, as r²SCAN did GaV₄S₈ in our tests, though most such metals had no gap in HSE06 either."], "caution": "Some of these results are doubtful; see the notes after them.", "values": {"magnetic_order": "antiferromagnetic", "kind_of_order_is_decided_in_this_method": true, "net_moment_μB_per_formula_unit": 0.0, "site_moments_μB": {"V": [1.92, -1.92]}, "with_spin_orbit": {"sizes_of_spin_moments_μB": {"V": 1.93}}, "without_it_on_the_same_k_points": {"sizes_of_spin_moments_μB": {"V": 1.93}}, "list_of_orders": [{"order": "spins opposed in none of the V–V pairs at 3.64 Å, all at 6.05 Å and none at 6.97 Å", "energy_meV_per_magnetic_atom": -38}, {"order": "the ground state's order (spins opposed in all of the V–V pairs at 3.64 Å, none at 6.05 Å and none at 6.97 Å)", "energy_meV_per_magnetic_atom": -27}, {"order": "spins opposed in none of the V–V pairs at 3.64 Å, half at 6.05 Å and all at 6.97 Å", "energy_meV_per_magnetic_atom": -15.4}, {"order": "spins opposed in half of the V–V pairs at 3.64 Å, half at 6.05 Å and none at 6.97 Å", "energy_meV_per_magnetic_atom": -5.7}, {"order": "parallel spins", "energy_meV_per_magnetic_atom": 0}]}, "structure": {"cell": {"a": 7.016, "b": 7.148, "c": 9.987}, "sites": [["Cu", "4e", 0, 0.25, 0.622], ["Ta", "4c", 0.25, 0.25, 0.25], ["V", "4a", 0, 0, 0], ["S", "8h", 0, 0.0057, 0.2469], ["S", "8i", 0.2396, 0.25, 0.0056]], "relaxed_in": "r²SCAN", "starting_structure": "a calculated one from the Alexandria database"}, "ground_state": {"method": "r²SCAN", "program": "dft", "energy_above_hull_meV_per_atom": 24}, "notes_on_the_results": {"notes": ["By their coarse meshes of k-points, the list's energies can be several meV off.", "Spins are opposed in all of the V–V pairs at 3.57 Å. The spins form alternating (010) layers, 3.6 Å apart.", "This is the lowest state found from ten collinear starts. The list's distances and energies, per V, are from rougher runs with fewer k-points, on the structure relaxed from parallel spins. With the two compared states relaxed and with the full k-points, this state lies 46 meV per V below parallel spins. The order that is lowest in the list ends 7.3 meV per V above this one. The list leaves out further states, from −5.5 up."]}}